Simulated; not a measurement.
{"formula": "CaEu2Al2Ge4", "space_group": "C2/m", "property": "relaxed structure and formation energy", "method": {"name": "r²SCAN", "program": "dft", "known_error": "On alloys and other crystals with few anions or none in our tests, it missed measured formation enthalpies by 0.05 eV per atom and volumes by 1.5% on average. Its competing phases and elements may have used any of our builds. Put on one zero, their energies agreed within 0.13 meV per atom in nine of ten, but about one magnetic run in fifty ended in another state."}, "notes": ["A learned potential took the relaxation's first steps, and DFT finished it. No distortion of lower symmetry was looked for, except any that an order of spins or orbitals brings, so the crystal may be unstable against one.", "The hull is built from a list of measured and predicted phases of these elements, in the same method. Most of those were relaxed by a learned potential and then loosely by DFT, which in a few left the potential's cell as it was.", "The states at the Fermi level are averaged over about 0.1 eV.", "A label such as Ge1 counts that element's sites, in the structure's order.", "Our list of phases has no other structure of this formula, so none was compared.", "r²SCAN puts Eu's filled 4f levels too high, which narrows the gap of a compound of divalent Eu or closes it, and its volume can be 5% too small.", "r²SCAN can choose the wrong magnetic order in a metal."], "structure": {"cell": {"a": 12.176, "b": 4.139, "c": 8.689, "beta": 110.82}, "sites": [["Ca", "2a", 0, 0, 0], ["Eu", "4i", 0.3932, 0, 0.314], ["Al", "4i", 0.296, 0, 0.6481], ["Ge", "4i", 0.1, 0, 0.3858], ["Ge", "4i", 0.29, 0, 0.9451]], "relaxed_in": "r²SCAN", "before_relaxation": {"source": "a calculated one from the Open Quantum Materials Database", "space_group": "C2/m", "cell": {"a": 12.255, "b": 4.135, "c": 8.685, "beta": 111}, "sites": [["Ca", "2a", 0, 0, 0], ["Eu", "4i", 0.3942, 0, 0.3142], ["Al", "4i", 0.2967, 0, 0.6478], ["Ge", "4i", 0.0972, 0, 0.3888], ["Ge", "4i", 0.2907, 0, 0.945]]}}, "values": {"formation_energy_eV_per_atom": -0.619, "energy_above_hull_meV_per_atom": 16, "cohesive_energy_eV_per_atom": 3.86, "band_gap_eV": 0.0, "states_at_fermi_level_per_eV_per_atom": 0.15, "unenhanced_sommerfeld_coefficient_mJ_per_K2_per_mol_of_atoms": 0.36, "density_g_per_cm3": 5.59, "volume_Å3_per_atom": 22.74, "magnetic_order": "ferromagnetic", "kind_of_order_is_decided_in_this_method": true, "net_moment_μB_per_formula_unit": 14.0, "dimensions_of_bonding": 3, "is_polar": false, "nearest_neighbours_Å": {"Al–Ge": 2.5, "Eu–Ge": 3.0, "Ca–Ge": 3.13}, "neighbours": {"Ca": "6 Ge (2 at 3.13 and 4 at 3.19 Å) [octahedron, angles 81 to 99°; 2 more Ge at 3.73 Å]", "Eu": "7 Ge at 3.00 to 3.31 Å, 3 Al (2 at 3.20 and 1 at 3.50 Å) and 1 Eu at 3.35 Å [1 more Ge at 3.84 Å]", "Al": "4 Ge (2 at 2.50, 1 at 2.61 and 1 at 2.65 Å), 2 Al at 3.18 Å and 3 Eu (2 at 3.20 and 1 at 3.50 Å)", "Ge1": "3 Al (2 at 2.50 and 1 at 2.65 Å), 1 Ca at 3.13 Å and 4 Eu (2 at 3.15 and 2 at 3.31 Å) [1 more Eu at 3.84 Å]", "Ge2": "1 Al at 2.61 Å, 2 Ge at 2.61 Å, 3 Eu (1 at 3.00 and 2 at 3.28 Å) and 2 Ca at 3.19 Å [1 more Ca at 3.73 Å]"}, "shortest_distances_of_other_pairs_Å": {"Ca–Al": 3.8, "Ca–Eu": 3.99}, "lowest_mixture_of_other_formulas": [{"formula": "Eu2AlGe3", "space_group": "Pnma", "share_of_atoms": 0.333, "formation_energy_eV_per_atom": -0.654, "structure_is_by_analogy": true}, {"formula": "EuAl2Ge2", "space_group": "P-3m1", "share_of_atoms": 0.278, "formation_energy_eV_per_atom": -0.514, "structure_is_from": "the Materials Project"}, {"formula": "CaGe", "space_group": "Cmcm", "share_of_atoms": 0.222, "formation_energy_eV_per_atom": -0.757, "structure_is_from": "the Materials Project"}, {"formula": "EuAlGe", "space_group": "P6_3/mmc", "share_of_atoms": 0.167, "formation_energy_eV_per_atom": -0.64, "structure_is_by_analogy": true}], "energy_above_that_mixture_meV_per_atom": 16}, "notes_on_the_results": {"notes": ["The formation energy is relative to fcc Ca, distorted bcc Eu (antiferromagnetic in r²SCAN), fcc Al and diamond Ge.", "It has no gap, as the valence and conduction bands overlap, by at least 0.27 eV."]}, "run_times": {"relaxation_and_ground_state": ["The learned potential PET-OMat, first guess at the structure, which DFT may not use (9 atoms): 7 s on 4 vCPUs (Intel Xeon).", "r²SCAN single point (9 atoms, 60 k-points, spin-polarised): 9 s on 4 vCPUs (AMD EPYC).", "r²SCAN single point, 19 runs (spin-polarised): from 7 s (18 atoms, 96 k-points, light settings) to 53 s (18 atoms, 100 k-points, light settings) on 16 vCPUs, summing to 5.5 min.", "r²SCAN relaxation (9 atoms, 225 k-points, spin-polarised, 7 steps): 15 s on 16 vCPUs (AMD EPYC).", "r²SCAN single point with band energies, 3 runs (9 atoms, 480 k-points, spin-polarised): from 20 s (bands at 314 k-points) to 86 s (bands at 15 k-points) on 16 vCPUs, summing to 2.4 min.", "Together these used 2.2 vCPU-hours."]}}